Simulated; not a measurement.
{"formula": "Sc4AsS2", "space_group": "Cmcm", "property": "surface energy and work function", "of": {"face": "(1 0 0)", "termination": "Sc4AsS2, with Sc4AsS2 at 1.85 Å beneath it as cut"}, "method": {"name": "r²SCAN on a slab", "program": "dft", "known_error": "In our r²SCAN tests, work functions were 0.2 eV too low on average and up to 0.7 (37 faces of 16 crystals), and five elements' mean surface energies within 21% of measurement; compounds' are untested."}, "notes": ["The surface stress is rough: in our test on one face of a metal, it went from 0.8 to 1.9 N/m with the mesh and the thickness.", "The slab is bare and stoichiometric. A learned potential (PET-OMat) chose its cut and starting positions, from which r²SCAN relaxed it, with its middle held. A reconstruction may have been missed, and no other thickness was tried."], "structure": {"cell": {"a": 3.698, "b": 11.968, "c": 12.138}, "sites": [["Sc", "4a", 0, 0, 0], ["Sc", "4c", 0, 0.4445, 0.25], ["Sc", "8f", 0, 0.2705, 0.6216], ["As", "4c", 0, 0.1074, 0.25], ["S", "8f", 0, 0.3648, 0.0612]], "relaxed_in": "r²SCAN", "starting_structure": "a calculated one from the Open Quantum Materials Database", "slab": {"atoms": 84, "thickness_A": 11.1, "surface_cell": {"a": 11.97, "b": 12.14, "gamma": 90.0}}}, "values": {"surface_energy_J_per_m2": 1.51, "work_function_eV": 3.47, "tensile_surface_stress_averaged_over_directions_N_per_m": 0.8, "outer_atoms_move_out_from_slab_middle_A": {"Sc": -0.17, "As": 0.05, "S": 0.06}}, "ground_state": {"method": "r²SCAN", "program": "dft", "energy_above_hull_meV_per_atom": 11, "magnetic_order": "none"}, "notes_on_the_results": {"notes": ["The cut breaks 30.3 Sc–Sc (3.52 to 3.70 Å), 11.0 Sc–S (2.56 to 2.57 Å) and 8.3 Sc–As (2.69 to 2.83 Å) bonds per nm², for the two new faces together."]}, "run_times": {"this_property": ["The learned potential PET-OMat, first guess at the structure, which DFT may not use (14 atoms): 9 s on 4 vCPUs (AMD EPYC).", "The learned potential PET-OMat, screening and relaxations of candidate slabs, 3 runs (at most 112 atoms): from 37 s (1 face) to 8.7 min (14 faces) on 16 vCPUs, summing to 10 min.", "r²SCAN relaxation in a fixed cell (56 atoms, 15 k-points, cell with vacuum, 5 steps): 51 s on 16 vCPUs (AMD EPYC).", "r²SCAN relaxation in a fixed cell (28 atoms, 40 k-points, cell with vacuum, 5 steps): 6 s on one H100 GPU.", "r²SCAN single point, 4 runs: from 1.9 min (14 atoms, 840 k-points) to 4.5 min (28 atoms, 75 k-points, cell with vacuum) on 4 vCPUs, summing to 12 min.", "r²SCAN relaxation in a fixed cell, 2 runs (cell with vacuum): 71 s (14 atoms, 60 k-points, 5 steps) and 98 s (84 atoms, 12 k-points, 6 steps) on 16 vCPUs.", "r²SCAN single point, 4 runs: from 38 s (14 atoms, 135 k-points, cell with vacuum) to 71 s (14 atoms, 900 k-points) on 16 vCPUs, summing to 3.9 min.", "Together these used 5.5 vCPU-hours and 6 s of an H100.", "These runs were for 4 cuts of its faces together."]}}